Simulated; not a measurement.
{"capacitor": "A film of wurtzite Zn₀.₆₇Mg₀.₃₃O (0001), 8 cation planes thick, at the polar bulk's lattice, between Mo-ended MoN(0001) electrodes", "model": "It's a periodic stack at 0 K, which starts as one domain with abrupt, coherent interfaces, though the search may move their outermost anions. One slab of the electrode joins the film's top to the next image's bottom, which shorts the capacitor. The cell's area is 27.2 Å², each plane has 3 of the film's cations, and the electrodes are strained onto it. The alloy is one ordered arrangement, with the same composition in every layer, and its rarer cations in zigzag chains of neighbours across the film, so its gap can differ from a random alloy's. Unless a change is named, the film starts stoichiometric, in whole bilayers. Polarisation is counted from the flat, layered form's, so it points to the metal-polar face.", "method": "Plane-wave PAW DFT in VASP 6.6.1 at 520 eV, with 6 irreducible k-points, Gaussian smearing of 0.15 eV and no spin. For each face the learned potential PET-MAD proposed structures, from a basin-hopping search of the registry and the outermost atoms' places, at one orientation of the electrode. Where it found several low ones, they were ranked by three DFT steps each, in a film of 6 cation planes whose middle was held as in the bulk. The whole stack's atoms and its third cell vector were then relaxed in r²SCAN+rVV10, with PET-MAD proposing the steps. Every other method is a single point on that structure. A barrier is the distance from the Fermi level to the film's band edge, extrapolated to its outermost cations along the straight line of the electrostatic potential at its middle's atoms, whose slope is the field. In a polar (001) fluorite that line is fitted with a tail from each face, which falls to 31% a plane, so its field is the one that the middle would have without the faces' distortions. r²SCAN+rVV10's edges are those of a crystal that repeats the film's middle, on a Γ-centred mesh and without spin–orbit coupling. Each other method's edges are those, moved by its difference from r²SCAN+rVV10 in the bulk. r²SCAN+rVV10, PBEsol, LDA and RPBE, whose gaps are too small, are each self-consistent in the whole stack. The values with HSE06's edges keep r²SCAN+rVV10's potential and Fermi level in the stack. The polarisation is the Berry phase of the crystal that repeats the middle, and the displacement field adds the electrons' response to the film's field, by PBEsol's optical permittivity. A layer's offset is null where it lacks a fifth or more of the bulk's anions. A contact is a pair within 1.2 times the sum of its covalent radii, and isn't a bond where anions lie between two metals.", "known_errors": "These ideal interfaces miss our marks against measured ones, which are rough, oxidised and full of defects. Our 52 barriers with HSE06's edges are a mean of 0.6 eV (28%) off, counting three that we couldn't calculate as wholly wrong, and their changes between electrodes 0.47 eV (94%), with 71% of signs right. In GaN the Fermi level always came out too near the valence band, by up to 1.2 eV. In our own tests, HSE06 in the whole stack differed from its edges alone by a mean of 0.15 eV, and by up to 0.7 (25%). An electrode twice as thick moved two stacks' barriers by up to 0.07 eV (3%), and Quantum ESPRESSO matched VASP's PBEsol barriers to a mean of 0.01 eV (under 1%). The barriers' changes on switching also miss our mark. Eight are a mean of 0.7 eV (130%) from measured ones, which is worse than guessing no change. SrRuO₃'s screening length on BaTiO₃ is 2.1 and 3.4 times two measured ones. An electrode twice as thick moved two stacks' changes by 0.05 eV (14 and 10%). Faces of nearly the same energy can have very different barriers, and the search can miss a lower one. Between HfO₂, Hf₀.₅Zr₀.₅O₂ and ZrO₂ on one electrode, beyond the usual shift between those films, 30% of the barriers differed by over 0.25 eV (14% of their mean), and the worst by 2.5 eV, which can reverse the change on switching. So such a difference may come from the face that was found, and not from the film or electrode.", "numerical_checks": "The relaxation took 15 DFT points, and left a largest force of 0.028 eV/Å. A single point with spin ended with no moment over 0.05 µB. A finer k-mesh moves PBEsol's barriers by up to 0.034 eV (2.1% of its gap), and the voltage across the film from -0.381 to -0.427 V (by 12%).", "doubts": ["Some of these results are doubtful; see the notes after them."], "the_film's_bulk": {"lattice": "stress-free", "atoms_in_its_cell": 12, "that_cell's_r²SCAN+rVV10_edges_A": [5.607, 5.609, 5.167], "angles_deg": [90.0, 90.0, 120.0], "gaps_eV": {"r²SCAN+rVV10": 2.15, "PBEsol": 1.62, "LDA": 1.66, "RPBE": 1.83, "HSE06": 3.45}, "the_polar_phase's_r²SCAN+rVV10_polarisation_across_the_film_uC_per_cm2": 82.8, "its_PBEsol_optical_permittivity": 4.1}, "the_electrodes": {"crystal": "NiAs-type MoN", "face": "Mo-ended MoN(0001)", "r²SCAN+rVV10_bulk_a_b_c_A": [2.852, 2.852, 5.681], "principal_strains_to_fit_the_film_percent": [-1.7, -1.7], "atomic_planes": 9, "atoms_in_its_first_plane": {"Mo": 4}}, "on_switching": {"about": "The downward state is the upward one inverted. Each polarity has its own lowest interfaces, so these include any change in their bonding or registry, which a real electrode may not follow. The effective screening length is ε₀ times the barrier's change over the displacement field's, and is negative where that bonding outweighs the imperfect screening.", "either_electrode": {"electron_barrier_with_the_polarisation_pointing_away_less_towards_it_eV": {"r²SCAN+rVV10": 0.39, "PBEsol": 0.38, "LDA": 0.37, "RPBE": 0.41, "the_methods_agree_in_sign": "yes", "PBEsol_on_a_finer_k-mesh": 0.43}, "r²SCAN+rVV10_effective_screening_length_A": 0.021}}, "polarised_upwards": {"outcome": "It stays polar, with 99% of the bulk's polarisation across its middle.", "between_the_outermost_cation_planes_A": 18.6, "barriers_at_the_bottom_and_top_eV": {"HSE06's edges on r²SCAN+rVV10's line-up": {"for_electrons": [-0.03, -0.43], "for_holes": [3.5, 3.89]}, "r²SCAN+rVV10": {"for_electrons": [-0.43, -0.82], "for_holes": [2.58, 2.97]}, "PBEsol": {"for_electrons": [-0.54, -0.92], "for_holes": [2.17, 2.55]}, "LDA": {"for_electrons": [-0.53, -0.9], "for_holes": [2.2, 2.58]}, "RPBE": {"for_electrons": [-0.45, -0.86], "for_holes": [2.29, 2.7]}, "PBEsol_on_a_finer_k-mesh": {"for_electrons": [-0.53, -0.95], "for_holes": [2.16, 2.58]}}, "upward_field_in_the_film_MV_per_cm": {"r²SCAN+rVV10": -2.1, "PBEsol": -2.0, "LDA": -2.0, "RPBE": -2.2}, "r²SCAN+rVV10_in_the_middle": {"upward_polarisation_of_its_structure_at_no_field_uC_per_cm2": 81.7, "upward_displacement_field_uC_per_cm2": 80.9, "strain_across_the_film_percent": 0.1}, "r²SCAN+rVV10_cation_planes_from_the_bottom": {"height_A": [0.0, 2.56, 5.14, 7.73, 10.31, 12.88, 15.43, 18.6], "cations'_offset_above_their_layer's_anions_A": [0.93, 0.61, 0.61, 0.61, 0.6, 0.58, 0.54, 0.48], "that_offset_in_the_bulk_A": [0.61, 0.61, 0.61, 0.61, 0.61, 0.61, 0.61, 0.61], "states_at_the_Fermi_level_per_eV_and_cation": [0.017, 0.0026, 0.0032, 0.0046, 0.0066, 0.0095, 0.019, 0.045], "cations'_mean_Bader_charge_e": [1.03, 1.4, 1.4, 1.4, 1.4, 1.4, 1.38, 0.92]}, "r²SCAN+rVV10_interfaces": {"bottom": {"outermost_cations_to_the_electrode's_first_plane_A": 2.57, "that_plane's_buckling_A": 0.18, "outermost_non-metals'_heights_beyond_those_cations_A": {"O": [0.28, 1.23, 1.29]}, "contacts_from_the_film_to_the_electrode": [{"pair": "O–Mo", "per_nm2": 25.7, "shortest_and_mean_A": [2.07, 2.14]}, {"pair": "Zn–Mo", "per_nm2": 18.4, "shortest_and_mean_A": [2.77, 2.98]}, {"pair": "Mg–Mo", "per_nm2": 11.0, "shortest_and_mean_A": [3.0, 3.07]}], "this_face_has_reacted": "The electrode took 2 of the film's O in each cell, against 3 of its cations in a plane.", "Bader_charge_of_the_electrode's_nearer_half_e_per_nm2": 6.29, "outermost_non-metals'_mean_Bader_charges_e": {"O": -1.26}, "search": "PET-MAD relaxed 192 structures, and DFT tried 4. In J/m² over the chosen one they had 0.13, 0.00, 0.22, 0.00 in r²SCAN+rVV10, roughly, and -0.05, 0.00, 0.03, 0.10 on PET-MAD."}, "top": {"outermost_cations_to_the_electrode's_first_plane_A": 2.36, "that_plane's_buckling_A": 0.09, "outermost_non-metals'_heights_beyond_those_cations_A": {"O": [-1.13, -1.07, 0.76]}, "contacts_from_the_film_to_the_electrode": [{"pair": "O–Mo", "per_nm2": 11.0, "shortest_and_mean_A": [2.17, 2.2]}, {"pair": "Zn–Mo", "per_nm2": 22.0, "shortest_and_mean_A": [2.64, 2.83]}, {"pair": "Mg–Mo", "per_nm2": 14.7, "shortest_and_mean_A": [2.79, 3.21]}], "the_film_is_reconstructed_here": "Its last bilayer has flipped over, with O outside its cations.", "this_face_has_reacted": "The electrode took 1 of the film's O in each cell, against 3 of its cations in a plane.", "Bader_charge_of_the_electrode's_nearer_half_e_per_nm2": 1.87, "outermost_non-metals'_mean_Bader_charges_e": {"O": -1.37}, "search": "PET-MAD relaxed 192 structures, and DFT tried 4. In J/m² over the chosen one they had 0.03, 0.00, 0.07, 0.23 in r²SCAN+rVV10, roughly, and -0.08, 0.00, 0.05, 0.21 on PET-MAD."}}, "r²SCAN+rVV10_structure": {"formula": "O24Mg8Zn16Mo20N16", "cell_A": [[5.607, 0.0, 0.0], [-2.804, 4.858, 0.0], [0.882, 2.337, 34.976]], "atoms_x_y_z_A": "N 1.73 2.23 -6.94; N 0.33 4.67 -6.89; N -1.07 2.23 -6.85; N -2.48 4.66 -6.78; Mo 4.48 0.60 -5.46; Mo 0.41 3.03 -5.46; Mo 1.76 0.68 -5.44; Mo 3.08 2.98 -5.43; N 0.33 1.40 -3.98; N 1.76 3.84 -3.97; N -1.09 3.86 -3.91; N 3.08 1.42 -3.87; Mo 4.50 0.61 -2.66; Mo 0.32 3.05 -2.65; Mo 3.17 3.01 -2.48; Mo 1.74 0.58 -2.48; O 0.19 1.50 -1.29; O 1.64 3.92 -1.23; O 2.01 0.20 -0.28; Zn -0.61 3.15 -0.05; Zn 2.98 1.79 0.01; Mg 0.07 0.01 0.04; O -0.02 3.20 1.86; O 5.57 0.00 1.96; O 2.80 1.65 2.01; Mg -0.93 4.85 2.49; Zn 1.82 3.24 2.56; Zn 4.66 1.63 2.62; O -0.98 4.84 4.48; O 1.83 3.24 4.54; O 4.65 1.60 4.58; Zn 2.75 1.60 5.11; Mg 2.78 4.84 5.16; Zn -0.04 3.25 5.16; O 2.77 1.60 7.10; O 2.79 4.85 7.13; O -0.03 3.24 7.14; Zn 4.63 1.61 7.71; Zn 1.85 3.22 7.72; Mg -0.95 4.86 7.75; O 4.62 1.61 9.71; O 1.82 0.01 9.71; O 1.84 3.23 9.71; Mg 5.56 0.00 10.29; Zn -0.04 3.23 10.29; Zn 2.76 1.62 10.35; O 2.79 4.86 12.26; O -0.03 3.24 12.28; O 2.78 1.60 12.36; Zn 1.83 3.27 12.87; Zn -0.92 1.61 12.88; Mg -0.98 4.82 12.90; O 1.88 3.30 14.88; O -0.92 1.63 14.89; O 1.83 0.01 14.89; Zn 2.79 1.64 15.13; Zn 0.01 3.25 15.55; Mg -0.02 0.03 15.60; O 0.11 3.25 17.47; O 0.03 0.07 17.53; Mg -1.11 4.43 18.44; Zn 1.60 3.81 18.68; Zn -0.27 1.66 18.69; O 2.51 1.23 19.37; Mo 3.93 0.57 20.91; Mo 2.62 2.84 20.92; Mo -0.19 2.96 20.99; Mo 1.25 0.58 21.01; N 2.61 4.56 22.22; N 4.01 2.13 22.36; N -0.18 4.60 22.38; N 1.23 2.16 22.41; Mo 2.66 3.04 23.80; Mo 4.10 0.48 23.80; Mo -0.25 2.98 23.82; Mo 1.15 0.46 23.82; N 2.61 1.34 25.13; N 1.21 3.76 25.22; N -0.19 1.33 25.25; N -1.60 3.77 25.32; Mo 2.55 2.86 26.66; Mo 3.92 0.56 26.66; Mo -0.11 2.93 26.67; Mo 1.28 0.60 26.68"}}, "notes_on_the_results": {"doubts": ["In this stack, the bottom face reacted in the search and isn't abrupt, as the electrode took 2 of the film's O in each cell, against 3 of its cations in a plane.", "In this stack, the top face reacted in the search and isn't abrupt, as the electrode took 1 of the film's O in each cell, against 3 of its cations in a plane.", "In this stack, in r²SCAN+rVV10 a band edge at a face is past the Fermi level, so carriers have spilled into the film. "]}, "run_times": ["r²SCAN+rVV10 relaxation of the film's bulk crystal in VASP (12 atoms): 1,563 s on 32 vCPUs (AMD EPYC).", "r²SCAN+rVV10, PBEsol, LDA, RPBE, TASK band edges of the film's bulk crystal in VASP (12 atoms): 233 s on 32 vCPUs (AMD EPYC).", "HSE06 band edges of the film's bulk crystal in VASP (12 atoms): 1,247 s on 32 vCPUs (AMD EPYC).", "r²SCAN+rVV10 Berry phases and PBEsol optical permittivity of the film's bulk crystal in VASP (12 atoms): 594 s on 32 vCPUs (AMD EPYC).", "r²SCAN+rVV10 relaxation of an electrode's bulk crystal in VASP (4 atoms): 337 s on 16 vCPUs (Intel Xeon).", "search for an interface's structure with the learned potential PET-MAD, 2 runs (60 atoms): 345 to 442 s each on 32 vCPUs (AMD EPYC, Intel Xeon).", "first relaxation of a capacitor with the learned potential PET-MAD, 8 runs (72 to 84 atoms): 14 to 35 s each on 8 vCPUs (AMD EPYC).", "r²SCAN+rVV10 relaxation of a capacitor in VASP, with steps from PET-MAD, 9 runs (72 to 84 atoms): 1,072 to 4,341 s each on 32 vCPUs (AMD EPYC, Intel Xeon).", "r²SCAN+rVV10 single point of a capacitor in VASP, with Bader charges by critic2 (84 atoms): 828 s on 32 vCPUs (AMD EPYC).", "PBEsol, LDA, RPBE single points of a capacitor in VASP (84 atoms): 759 s on 32 vCPUs (Intel Xeon).", "PBEsol single point of a capacitor in VASP (84 atoms): 603 s on 32 vCPUs (Intel Xeon).", "r²SCAN+rVV10 single point of a capacitor with spin in VASP (84 atoms): 2,346 s on 32 vCPUs (Intel Xeon).", "r²SCAN+rVV10 band edges and Berry phase of a crystal that repeats the film's middle in VASP (12 atoms): 102 s on 32 vCPUs (AMD EPYC)."]}